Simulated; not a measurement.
{"formula": "Ag2GeS3", "space_group": "Cmc2_1", "property": "point defect", "of": {"defect": "Al on Ge's site"}, "method": {"name": "HSE06 supercell at one k-point, with the atoms held where r²SCAN left them after a search in PBEsol, and corrected for its size", "program": "VASP 6.6.1, with our DFT code for the band gap and the permittivities, and pydefect 0.10.1 for the correction", "known_error": "Only two deep acceptors' levels were checked, which were 0.06 and 0.13 eV deeper than measured."}, "notes": ["Charges from +1 to −1 were calculated, in a supercell of 48 atoms whose images lie 9.5 Å apart. There, at one mean-value k-point, away from Γ, VASP relaxed seven defect structures with PBEsol, and then, with r²SCAN, the best at each charge that the defect held. A relaxation stops, often at its first step in the second functional, once it is predicted to gain under 4 meV more in the first or 8 meV in the second, and that gain is counted. One that runs out of steps may have up to 50 meV left. The size correction (after Kumagai and Oba) uses a static permittivity of 9.7 to 11.6 by axis.", "This Al has no valence electron left to give once the defect's charge is −1, so at +1 the further holes are on the host's atoms, some of which may have formed a new bond. Only the nearest neighbours are listed, so longer bonds may be left out.", "The remaining notes are on the crystal's structure and ground state.", "r²SCAN puts Cu's and Ag's filled d levels too high, so such a compound's gap is typically 0.6 to 1.1 eV too narrow, and can close."], "caution": "Some of these results are doubtful; see the notes after them.", "structure": {"cell": {"a": 11.814, "b": 7.04, "c": 6.451}, "sites": [["Ag", "8b", 0.1549, 0.1475, 0], ["Ge", "4a", 0, 0.3407, 0.4713], ["S", "4a", 0, 0.3592, 0.8348], ["S", "8b", 0.1565, 0.1956, 0.3889]], "relaxed_in": "r²SCAN", "starting_structure": "a calculated one from the Materials Project"}, "values": {"host_band_gap_eV": 1.64, "stable_charges": [1, 0, -1], "transition_levels": [{"charges": "+1/0", "above_valence_band_eV": null, "below_conduction_band_eV": null}, {"charges": "0/-1", "above_valence_band_eV": null, "below_conduction_band_eV": null}]}, "ground_state": {"method": "r²SCAN", "program": "our DFT code", "energy_above_hull_meV_per_atom": 5, "magnetic_order": "none"}, "notes_on_the_results": {"notes": ["VASP then ran HSE06 on three of the defect's structures and on the perfect cell, with the atoms held. Those are the states that were stable in r²SCAN or might become so, and the hybrid hasn't tested any other charge. The valence-band top is the perfect cell's highest level, moved by r²SCAN's step from its k-point to the true top, and the gap of 1.6 eV is HSE06's by our DFT code.", "A carrier is widely spread in the hybrid. In so small a cell its exchange with itself and the size correction then make its level too deep, so that isn't settled. In our tests such acceptors came out 0.15 to 0.35 eV deeper than measured.", "As the Fermi level rises through the gap, the defect's charge goes from +1 to 0, then −1. (+1/0) isn't settled, and came out 0.11 eV above the valence-band top and 1.53 eV below the conduction-band bottom. (0/−1) isn't settled, and came out 0.22 eV above the valence-band top and 1.41 eV below the conduction-band bottom.", "Counting from the valence-band top, the study from r²SCAN's energies, in the same gap, has (+1/0) at 0.06 eV; (0/−1) shallow, about 0.12 eV from the valence-band top by a hydrogen-like model.", "At a charge of −1, it has 4 S at 2.18 to 2.35 Å, where Ge had 4 S at 2.18 to 2.35 Å. At a charge of 0, with one unpaired electron and 32% of the atoms' spin on four S and two Ag, it has 4 S at 2.19 to 2.35 Å, where Ge had 4 S at 2.18 to 2.35 Å. At a charge of +1, it has 4 S at 2.21 to 2.25 Å, where Ge had 4 S at 2.18 to 2.35 Å, and lies 0.4 Å off the site, and 2 S atoms have moved 0.9 Å off their sites.", "At a charge of 0 a carrier has a wide orbital, which in so small a cell gains up to 0.12 eV too much by exchange with itself, so it may be bound that much less.", "The remaining notes are on the crystal's structure and ground state.", "The crystal lies 5 meV per atom above another structure of this formula, one from our own calculations in space group Cc."]}, "run_times": {"this_property": ["Our DFT code, r²SCAN single point (12 atoms, 36 k-points): 9 s on 4 vCPUs (AMD EPYC).", "Our DFT code, HSE06 single point with band energies (12 atoms, 64 k-points, bands at 1 k-point): 72 s on 16 vCPUs (AMD EPYC).", "Our DFT code, r²SCAN single point with band energies (12 atoms, 105 k-points, bands at 4 k-points): 18 s on 4 vCPUs (AMD EPYC).", "Our DFT code, r²SCAN DFPT Γ-point phonons, permittivity and Born charges with their ground state (12 atoms, 96 k-points, further k-points of its own for the field's response): 1.7 min on 16 vCPUs (AMD EPYC).", "pydefect, finite-size charge corrections, 8 runs: 2 to 3 s each on 4 vCPUs, summing to 19 s.", "Its runs, timed or not, include those on the perfect crystal, and the semilocal search for the defect's structures."]}}